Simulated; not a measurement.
{"formula": "LiYbBi", "space_group": "Pnma", "property": "optical response and colour of a metal", "method": {"name": "r²SCAN+rVV10", "program": "dft", "known_error": "In our tests on 21 metals, its reflectance near 633 nm missed the measured one by 4 percentage points in the median, but by 19 to 28 in copper, TiN and AuAl₂, and in an earlier test by 38 in VN."}, "notes": ["The spectrum is that of independent particles, without local fields or spin–orbit coupling. The free electrons' damping isn't calculated, but taken as 0.1 eV. The transitions between bands are smeared by 0.1 eV, and their lifetimes, which would smooth peaks and dips, are left out.", "A reflectance is a flat surface's at normal incidence, and the colour is that of its mirror reflection in daylight. They and ε are means over polarisations. The film is free-standing and has that mean ε, and the sunlight is AM1.5G. The sphere is far smaller than the wavelength, and a value for a range is a mean over photon energy.", "Correlation, which makes the electrons of a narrow f band heavier, is left out, so the real plasma energies are probably lower. r²SCAN+rVV10 misplaces the f levels of Yb, so the transitions from or to them are unreliable.", "The remaining notes are on the crystal's structure and ground state.", "r²SCAN binds trivalent Yb too weakly, by about 0.6 eV for each Yb atom beyond its usual error, and divalent YbCl₂ by 0.4, in our tests against measurement."], "caution": "Some of these results are doubtful; see the notes after them.", "structure": {"cell": {"a": 7.585, "b": 4.687, "c": 8.342}, "sites": [["Li", "4c", 0.1592, 0.25, 0.0745], ["Yb", "4c", 0.0087, 0.25, 0.7077], ["Bi", "4c", 0.2669, 0.25, 0.4037]], "relaxed_in": "r²SCAN+rVV10", "starting_structure": "a calculated one from the Materials Project"}, "values": {"unscreened_plasma_energy_of_free_electrons_eV": null, "polarisation_of_plasmon_and_onset": "none, as they are those of the mean ε", "lowest_plasmon_eV": null, "interband_onset_eV": null, "reflectance_percent": {"450 nm": 43, "550 nm": 39, "633 nm": 35, "650 nm": 34}, "permittivity_at_633_nm": {"ε1": 14, "ε2": 4.8}, "interband_ε2": {"0.5 eV": 10, "0.75 eV": 10, "1 eV": 6.8, "1.25 eV": 6.8, "1.5 eV": 4.5, "2 eV": 5.1, "3 eV": 21, "5 eV": 7.9}, "colour_CIELAB": {"L*": 68, "a*": -1, "b*": -6, "C*": 6}, "sunlight_absorbed_by_an_opaque_piece_percent": 64, "daylight_through_a_10_nm_film_percent": 39, "width_of_hyperbolic_range_eV": 0.0, "absorption_of_a_small_sphere_in_water_um2_per_um3": {"400 to 700 nm": 5.9, "700 to 1350 nm": 3.6}, "mean_interband_ε2_from_800_to_2500_nm": 7.7}, "ground_state": {"method": "r²SCAN+rVV10", "program": "dft", "energy_above_hull_meV_per_atom": 0, "magnetic_order": "none"}, "notes_on_the_results": {"notes": ["In this method it is a semimetal, whose few free carriers depend on how the Fermi level is smeared. Their plasma energy comes out about 1.0 eV (0.8 along a, 1.2 along b and 1.0 along c), which is too rough to count as a value, and the plasmon gets none either.", "Up to 8 eV, the mean ε₂ of the transitions between bands has a local peak of 22 at 3.1 eV. It is already over 1 at 0.3 eV, the lowest energy that is looked at, so no onset is given.", "Between 0.5 and 5 eV, a small sphere of it in water absorbs with its most prominent peak at 1.35 eV, where its cross-section for each volume is 4.4 μm² per μm³ and ε is 9.0 + 6.1i for the polarisation that absorbs most. By 5 eV that cross-section has risen further, to 67. The sphere's plasmon needs ε₁ near −3.5 and a small ε₂.", "From 3.30 eV to 4.39 eV, ε₁ is negative for one polarisation and positive for another. But to count as hyperbolic it has to be larger in size than ε₂ in both, and no such range is 0.05 eV wide. Within that stretch it comes nearest at 4.20 eV, where ε is 0.59 + 12i along a, 1.1 + 13i along b and −1.9 + 13i along c.", "The remaining notes are on the crystal's structure and ground state.", "r²SCAN puts ytterbium's filled 4f states too high, which often closes a gap. In that functional the crystal's electrons nearly fill whole bands, so the real one may well be a semiconductor.", "Spin–orbit coupling takes the ground state's density of states at the Fermi level from 0.22 to 4.99 per eV per atom. So large a change may come from a sharp peak, and is then unreliable."]}, "run_times": {"this_property": ["r²SCAN+rVV10 single point with independent-particle optics (12 atoms, 224 k-points, 103 empty bands): 31 min on 16 vCPUs (AMD EPYC)."]}}